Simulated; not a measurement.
{"formula": "MnScInF6", "space_group": "P312", "property": "Bader charges", "method": {"name": "r²SCAN+U (U = 1.7 eV on Mn), with Bader's analysis of the density", "program": "our DFT code", "known_error": "In our tests on over 100 crystals, our DFT code's and VASP's mean charges of an element differed by 0.01 e in the median, and by about 0.3 e at most, in perchlorates, where our DFT code's match a calculation with all the electrons."}, "notes": ["A Bader charge is not an oxidation state: in a salt it's usually smaller, and in an alloy it also counts how the atoms share the space.", "Our own script averages the atoms' charges, and gives any maximum of the density on a bond between two like atoms of a non-metal or metalloid to those atoms.", "The remaining notes are on the crystal's structure and ground state.", "In our tests on five chlorides and bromides, the gap in r²SCAN with a U was up to 1.5 eV too narrow. We have tested no fluoride, whose gap may be several eV too narrow.", "r²SCAN+U can choose the wrong magnetic order, or give one to a crystal that really has none."], "caution": "The crystal's structure or ground state is in some doubt; see the notes after the results.", "values": {"mean_charges_e": {"Mn": 1.65, "Sc": 2.24, "In": 0.98, "F": -0.81}, "mean_basin_volumes_Å3": {"Mn": 10.4, "Sc": 8.2, "In": 30.8, "F": 17.1}}, "structure": {"cell": {"a": 5.631, "c": 5.71}, "sites": [["Mn", "1a", 0, 0, 0], ["Sc", "1c", "1/3", "2/3", 0], ["In", "1f", "2/3", "1/3", 0.5], ["F", "6l", 0.0556, 0.3468, 0.1943]], "relaxed_in": "r²SCAN+U (U = 1.7 eV on Mn)", "starting_structure": "a calculated one from the Alexandria database"}, "ground_state": {"method": "r²SCAN+U", "program": "our DFT code", "energy_above_hull_meV_per_atom": 69, "magnetic_order": "ferromagnetic", "kind_of_order_is_decided_in_this_method": false}, "notes_on_the_results": {"notes": ["The basins leave out 3% of the cell, where the density is under 0.001 electrons per bohr³.", "The remaining notes are on the crystal's structure and ground state.", "The magnetic order is undecided, since the lowest states are too close to rank with confidence.", "The gap depends on the order: in r²SCAN+U and on the same k-points, another state, with opposed spins and no net moment, has a gap that is 0.26 eV wider."]}, "run_times": {"this_property": ["Our DFT code, r²SCAN+U single point with Bader charges (9 atoms, 392 k-points, spin-polarised): 54 s on 4 vCPUs (AMD EPYC)."]}}